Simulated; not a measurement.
{"formula": "Y3Ag2Au", "space_group": "P4/mmm", "property": "Bader charges", "method": {"name": "r²SCAN, with Bader's analysis of the density", "program": "our DFT code", "known_error": "In our tests on over 100 crystals, our DFT code's and VASP's mean charges of an element differed by 0.01 e in the median, and by about 0.3 e at most, in perchlorates, where our DFT code's match a calculation with all the electrons."}, "notes": ["Sites are numbered by element in the order of the structure's list, and are given only where an element's atoms differ by 0.05 e or more.", "A Bader charge is not an oxidation state: in a salt it's usually smaller, and in an alloy it also counts how the atoms share the space.", "Our own script averages the atoms' charges, and gives any maximum of the density on a bond between two like atoms of a non-metal or metalloid to those atoms.", "Electrons between the atoms, as in an electride, count as an atom's unless the density has a maximum there.", "The values leave out spin–orbit coupling."], "caution": "The crystal's structure or ground state is in some doubt; see the notes after the results.", "values": {"mean_charges_e": {"Y": 1.64, "Ag": -1.54, "Au": -1.85}, "charges_of_unlike_sites_e": {"Y1": 1.6, "Y2": 1.67}, "mean_basin_volumes_Å3": {"Y": 16.6, "Ag": 30.0, "Au": 31.4}}, "structure": {"cell": {"a": 3.611, "c": 10.832}, "sites": [["Y", "1a", 0, 0, 0], ["Y", "2g", 0, 0, 0.3378], ["Ag", "2h", 0.5, 0.5, 0.1666], ["Au", "1d", 0.5, 0.5, 0.5]], "relaxed_in": "r²SCAN", "starting_structure": "a calculated one from the Alexandria database"}, "ground_state": {"method": "r²SCAN", "program": "our DFT code", "energy_above_hull_meV_per_atom": 9, "magnetic_order": "none"}, "notes_on_the_results": {"notes": ["The remaining notes are on the crystal's structure and ground state.", "Another structure of this formula, one from Alexandria in space group P-3m1, lies 5 meV per atom below the crystal."]}, "run_times": {"this_property": ["Our DFT code, r²SCAN single point with Bader charges (6 atoms, 588 k-points): 14 s on 4 vCPUs (AMD EPYC)."]}}